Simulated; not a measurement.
{"material": "amorphous Dy₀.₇Al₀.₃O₁.₅ on 4H-SiC", "family": "amorphous insulators on GaN and silicon carbide", "design": {"channel": "4H-SiC", "host": "Dy", "guest": "Al", "share": 0.3, "nitrogen": 0}, "what": "band alignment of amorphous Dy₀.₇Al₀.₃O₁.₅ on 4H-SiC(0001)", "method": "The line-up is the mean of 10 stacks in r²SCAN, and the insulator's edges are the median of 6 vibrating cells in dielectric-dependent PBE0. All were quenched with the learned potential PET-MAD. The channel's edges are HSE06's, with spin–orbit coupling. The code is our DFT code, but for the channel's lattice and spin–orbit shift and the permittivity, which are VASP's. The interfaces are abrupt, with no interlayer. A stack has a gap if r²SCAN gives it over 0.3 eV at its one k-point. The others are averaged in, and the barriers are unsound if they are the majority. The optical permittivity is from r²SCAN in VASP.", "check_against_measurements": {"summary": "Barriers for holes were compared with 18 photoemission values from three groups, mostly of simple oxides on GaN. A change of insulator within one group's values was 0.63 eV off, against 1.03 eV for predicting no change, but among the metal oxides alone it was hardly better than predicting no change. Barriers for electrons failed the same check (1.6 eV off, no better than no change), and oxynitrides, the interface's own dipole and the other properties are unchecked.", "properties": {"barrier for holes": {"bar": "missed, with an error in a change of 0.63 eV, where 0.5 was allowed and predicting no change gives 1.03", "least_change_taken_as_resolved": "0.65 eV"}}, "failed": {"barrier for electrons": "an error in a change of 1.63 eV, against a bar of 0.50 and 1.60 for predicting no change"}}, "known_limit": "Against 12 measured cases on GaN and SiC, ten of this method's conduction edges were within about 0.8 eV, as often high as low. MgO's was about 3 eV too low, and that of an oxide of Al and Ti 1.5 eV too high. So a change in the barrier for electrons between insulators was no better than predicting none. Where our DFT code holds a lanthanide's 4f shell in the core, it uses pslibrary's PAW files with an added f projector. That projector was set by agreement with VASP, so a repeat in VASP isn't wholly independent.", "caveats": ["The learned potential treated Dy as Y. DFT has Dy with its 4f shell in the core, so the edges leave out any 4f levels.", "By our own rule, a cell is partly crystallised if its cations' strongest Bragg peak is over half a perfect crystal's. Glassy ones have 0.15 to 0.4 of it, and some lie between.", "The hybrid's gaps of these glasses can miss those of real films by about 2 eV either way. Silica's is 9.9 eV against a measured 8.9 (Afanas'ev and Stesmans, 2000), and MgO's barriers on GaN are 2.3 eV for holes and 0.1 for electrons, against a measured 1.2 and 2.8 (Supardan and colleagues, 2019)."], "percent_of_stacks_with_a_gap": 100.0, "channel_gap_ev": 3.137, "values": {"electron_barrier_ev": 0.335, "hole_barrier_ev": 2.556, "insulator_gap_ev": 6.028, "density_g_cm3": 6.881, "optical_permittivity": 3.463}, "standard_errors_of_sampling": {"electron_barrier_ev": 0.101, "hole_barrier_ev": 0.113, "insulator_gap_ev": 0.087, "density_g_cm3": 0.055, "optical_permittivity": 0.029}, "partly_crystallised_but_counted_with_the_rest": {"stacks": "0 of 10", "cells_of_the_glass": "0 of 6"}, "definitions": "The barrier for holes is the channel's valence edge less the insulator's, and that for electrons is the insulator's conduction edge less the channel's. By our own rule, the glass's valence edge passes over one filled level for every 20 anions, which in oxides usually puts it 0.2 to 0.7 eV under the highest, and with nitrogen can put it further. Its conduction edge passes over up to as many empty levels that are spread over fewer than ten atoms.", "run_times": ["r²SCAN and HSE06 on the channel's crystal in our DFT code (8 atoms): 8 s on 16 vCPUs (Intel Xeon).", "melt, quench and vibrations of the glass with PET-MAD, 6 runs (100 atoms): 2,122 to 2,897 s each on 4 vCPUs (AMD EPYC).", "r²SCAN relaxation of the glass in our DFT code, 6 runs (100 atoms): 100 to 454 s each on 16 vCPUs (AMD EPYC, Intel Xeon).", "levels of the glass in our DFT code, once with HSE06 and twice with dielectric-dependent PBE0, 6 runs (100 atoms): 165 to 415 s each on 16 vCPUs (AMD EPYC, Intel Xeon).", "melt and quench of the insulator on the channel with PET-MAD, 10 runs (280 atoms): 1,299 to 1,603 s each on 16 vCPUs (AMD EPYC).", "r²SCAN relaxation of the stack in our DFT code, 10 runs (376 atoms): 201 to 516 s each on 16 vCPUs (AMD EPYC, Intel Xeon)."]}